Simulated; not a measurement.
{"formula": "LiBi2MnO6", "space_group": "R3", "property": "relaxed structure and formation energy", "method": {"name": "r²SCAN+U (U = 1.7 eV on Mn)", "program": "dft", "known_error": "On oxides and halides with a U in our tests, it missed measured formation enthalpies by 0.03 eV per atom and volumes by 1% on average. Its competing phases and elements may have used any of our builds. Put on one zero, their energies agreed within 0.13 meV per atom in nine of ten, but about one magnetic run in fifty ended in another state."}, "notes": ["A learned potential took the relaxation's first steps, and DFT finished it. No distortion of lower symmetry was looked for, except any that an order of spins or orbitals brings, so the crystal may be unstable against one.", "The values with spin–orbit coupling rest on a further run, with no atom moved and the spins started along c. All the others leave it out. In our tests on four compounds of Pb, formation energies lay 0.12 eV per atom below measured enthalpies on average without the coupling, and 0.03 below with it.", "The hull is built from a list of measured and predicted phases of these elements, in the same method. Most of those were relaxed by a learned potential and then loosely by DFT, which in a few left the potential's cell as it was.", "The energies of the metals with a U, and of O₂, F₂ and Cl₂, each have a shift that is fitted to measured formation enthalpies.", "A label such as Bi1 counts that element's sites, in the structure's order.", "The formation energy is relative to bcc Li, rhombohedral Bi, Mn's fitted energy and O₂'s fitted energy.", "Our list of phases has no other structure of this formula, so none was compared.", "Its gap is called direct or indirect in the zone of the magnetic cell, which is twice as large as the crystal's primitive cell and folds its bands.", "In our tests on oxides, the gap in r²SCAN with a U missed measured ones by 0.5 eV on average, and was about as often too wide as too narrow.", "r²SCAN+U can choose the wrong magnetic order, or give one to a crystal that really has none."], "caution": "Some of these results are doubtful; see the notes after them.", "values": {"formation_energy_eV_per_atom": -1.594, "energy_above_hull_meV_per_atom": 63, "band_gap_eV": 0.67, "gap_is_direct": false, "least_direct_gap_eV": 0.7, "density_g_per_cm3": 8.0, "volume_Å3_per_atom": 11.95, "magnetic_order": "antiferromagnetic", "kind_of_order_is_decided_in_this_method": false, "net_moment_μB_per_formula_unit": 0.0, "formation_energy_with_spin_orbit_eV_per_atom": -1.497, "band_gap_with_spin_orbit_eV": 0.65, "dimensions_of_bonding": 3, "is_polar": true, "nearest_neighbours_Å": {"Mn–O": 1.88, "Li–O": 2.01, "Bi–O": 2.24}, "neighbours": {"Li": "6 O (3 at 2.01 and 3 at 2.30 Å) [LiO₆ octahedron, uneven bonds, angles 77 to 104°]", "Bi1": "6 O (3 at 2.24 and 3 at 2.30 Å)", "Bi2": "6 O (3 at 2.35 and 3 at 2.40 Å)", "Mn": "6 O (3 at 1.88 and 3 at 1.93 Å) [MnO₆ octahedron, angles 85 to 95°]", "O1": "1 Mn at 1.93 Å, 1 Li at 2.01 Å and 2 Bi at 2.30 and 2.35 Å", "O2": "1 Mn at 1.88 Å, 2 Bi at 2.24 and 2.40 Å and 1 Li at 2.30 Å"}, "shortest_distances_of_other_pairs_Å": {"Bi–Mn": 3.02, "Li–Bi": 3.12, "Li–Mn": 3.76, "Bi–Bi": 3.82}, "lowest_mixture_of_other_formulas": [{"formula": "Bi4O7", "space_group": "P-1", "share_of_atoms": 0.367, "formation_energy_eV_per_atom": -1.291, "structure_is_from": "the Materials Project"}, {"formula": "Li2MnO3", "space_group": "C2/m", "share_of_atoms": 0.3, "formation_energy_eV_per_atom": -2.198, "structure_is_from": "the Materials Project"}, {"formula": "Bi3Mn3O11", "space_group": "Pn-3", "share_of_atoms": 0.283, "formation_energy_eV_per_atom": -1.637, "structure_is_by_analogy": true}, {"formula": "BiO2", "space_group": "C2/c", "share_of_atoms": 0.05, "formation_energy_eV_per_atom": -1.199, "structure_is_from": "the Materials Project"}], "energy_above_that_mixture_meV_per_atom": 63}, "structure": {"cell": {"a": 5.451, "c": 13.936}, "sites": [["Li", "3a", 0, 0, 0], ["Bi", "3a", 0, 0, 0.2236], ["Bi", "3a", 0, 0, 0.7352], ["Mn", "3a", 0, 0, 0.5188], ["O", "9b", 0.0357, 0.4193, 0.2728], ["O", "9b", 0.0944, 0.7551, 0.115]], "relaxed_in": "r²SCAN+U (U = 1.7 eV on Mn)", "before_relaxation": {"source": "a calculated one from the Alexandria database", "space_group": "R3", "cell": {"a": 5.527, "c": 14.302}, "sites": [["Li", "3a", 0, 0, 0], ["Bi", "3a", 0, 0, 0.2227], ["Bi", "3a", 0, 0, 0.7346], ["Mn", "3a", 0, 0, 0.521], ["O", "9b", 0.037, 0.4146, 0.2744], ["O", "9b", 0.0875, 0.7474, 0.117]]}}, "notes_on_the_results": {"notes": ["Through its 6 O, Li shares a face with 1 Bi, edges with 3 Bi, and corners with 3 Bi and 6 Mn. Through its 6 O, Bi1 shares a face with 1 Li, edges with 3 Mn, and corners with 3 Li and 6 Bi (Bi–O–Bi 110 to 119°). Through its 6 O, Bi2 shares a face with 1 Mn, edges with 3 Li, and corners with 6 Bi (Bi–O–Bi 110 to 119°) and 3 Mn. Through its 6 O, Mn shares a face with 1 Bi, edges with 3 Bi, and corners with 6 Li and 3 Bi.", "The magnetic order is undecided, since the lowest states are too close to rank with confidence.", "The gap depends on the order: in r²SCAN+U and on the same k-points, another state, with a net moment of 2.0 μB per formula unit, has a gap that is 0.21 eV narrower.", "Occupations of the d shells' natural orbitals, out of 1 for each spin, with U = 1.7 eV on Mn: Mn, majority 0.98 × 3, 0.49 × 2 and minority 0.32 × 2, 0.14 × 2, 0.13.", "Spin–orbit coupling changes the gap by at most a third, and on average narrows the direct gaps by under a third of the least one, so the bands are taken not to be inverted by it."]}, "run_times": {"relaxation_and_ground_state": ["The learned potential PET-OMat, first guess at the structure, which DFT may not use (10 atoms): 7 s on 4 vCPUs (AMD EPYC).", "r²SCAN+U single point, 13 runs (10 atoms): from 14 s (162 k-points, light settings) to 50 s (98 k-points, spin-polarised) on 4 vCPUs (Intel Xeon), summing to 7.0 min.", "r²SCAN+U single point, 11 runs (spin-polarised): from 12 s (20 atoms, 81 k-points, light settings) to 51 s (40 atoms, 64 k-points, light settings) on 16 vCPUs (Intel Xeon), summing to 4.5 min.", "r²SCAN+U search for the lowest filling of the orbitals (10 atoms, 25 k-points, spin-polarised, light settings): 19 s on 4 vCPUs (Intel Xeon).", "r²SCAN+U relaxation (10 atoms, 162 k-points, spin-polarised, 7 steps): 17 s on 16 vCPUs (Intel Xeon).", "r²SCAN+U single point with band energies, 4 runs (20 atoms, spin-polarised): from 13 s (50 k-points, bands at 10 k-points) to 45 s (196 k-points, bands at 99 k-points) on 16 vCPUs (Intel Xeon), summing to 1.9 min.", "r²SCAN+U+SOC single point with band energies, 2 runs (20 atoms, 50 k-points): 27 s (with a search for the band edges over many further k-points) and 30 s (bands at 10 k-points) on 16 vCPUs (Intel Xeon).", "Together these used 2.6 vCPU-hours."]}}